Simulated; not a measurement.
{"property": "capture of carriers at a defect's level", "host": "zinc-blende CdTe", "formula": "CdTe", "space_group": "F-43m", "defect": "Te on a site of Cd", "symbol": "Te_Cd", "level": "(+1/0)", "series": ["Capture at the levels of Te_Cd in zinc-blende CdTe", "Capture at the (+1/0) level of Te_Cd in zinc-blende CdTe, alone and with a neighbouring defect", "Capture at the (+1/0) level of defects on a site of Cd in zinc-blende CdTe", "Capture at the (+1/0) level of Te on a cation's site, in several hosts"], "method": "Every value is calculated by DFT, and not measured, in our plane-wave PAW DFT code. Each is under its method's name: the screened hybrid HSE06; DD-r²SCAN, which is r²SCAN with a share of 1/ε∞ = 0.133 of unscreened exact exchange; the middle-range hybrid HISS; or plain r²SCAN, whose gap is too narrow. The cell has 216 sites, on r²SCAN's lattice, with one mean-value k-point and smooth cutoffs centred on 330 eV (HSE06 and HISS) and 540 eV (DD-r²SCAN and r²SCAN). The defect's runs and the band edges take large frozen cores for Cd and Te. Each charge's start came from a search of many sites, shapes and spins in r²SCAN and HSE06. HSE06 relaxed those starts. To find two states that a downhill path joins, one charge's structure is then given the other charge and relaxed. Each method relaxed both states at those spins, and followed each along the line through the minima, with closed shells kept unpolarised. Lower electronic states were searched for at both minima's structures, and not at the other points. The points take a looser SCF tolerance than the default, which moved a test's energy by under 0.2 meV. Where the carrier leaves its orbital on the defect, the difference of the two curves is extended as a straight line. Levels have Kumagai and Oba's correction (Phys. Rev. B 89, 195205), and count from that method's own band edges. The ions beyond the cell are added, as a second vibration that a point charge displaces, to the relaxation energies, Huang–Rhys factors, light, barriers and cross-sections. Cross-sections follow Alkauskas, Yan and Van de Walle (Phys. Rev. B 90, 075202), on each method's anharmonic curves. All take HSE06's electron–phonon coupling with the bands within 26 meV of the edge, uncorrected for the cell's charge, and a point charge's Sommerfeld factor at HSE06's harmonic mean mass. That analysis is by our own code. There is no spin–orbit coupling, dispersion term, vibrational entropy or narrowing of the gap by vibrations.", "lab_check": {"result": "This kind missed most of the marks that were set before it was compared with measurements. Only its levels passed. The figures are HSE06's, mostly for Si, Ge and GaN, and no gate oxide or silicon nitride was checked.", "levels": "Passed in HSE06 and DD-r²SCAN, and missed in the other two. 55 of 57 were found, and missed by 0.13 eV on average (10% of the gap), and by up to 0.67. DD-r²SCAN's missed by 0.13, HISS's by 0.18 and r²SCAN's by 0.28. Differences within a host missed by 0.14 eV, which is 90% of their mean size, though those over 0.2 eV had the right sign in 93% of pairs. The only three in oxides (Ga₂O₃ and ZnO) were all about 0.4 eV too shallow (34 to 71% of their depth). HSE06's gaps of GaN and AlN are 8% too narrow, and the other hybrids' 5 to 16% too wide. Oxides' gaps may be further off.", "relaxation_energies": "Missed. 20 were too large by 0.17 eV on average (53% of the measured mean), as an offset and not a factor, and the other hybrids' were larger still. In GaN about 0.07 eV of that comes from how the measured ones are defined. Changes within a host were good to 28%, and those over 0.1 eV had the right sign in 96% of pairs. Ten phonon energies were 37% too low, largely as they leave out the ions beyond the cell.", "light": "Missed. All 16 energies were too low, by 0.45 eV on average (17%; DD-r²SCAN's missed by 12% and HISS's by 11%) and by up to 1.3 in ZnO, though changes over 0.2 eV within a host all had the right sign. Ten widths in GaN were within 11% on average, but their order was unreliable.", "cross_sections": "Missed badly. 30 of 44 got a value. The 16 that release under three times their relaxation energy were off by a median factor of 10, and by up to 10⁵. The other 14 were off by a median factor of about 6,000, and by up to 10¹⁰ or more, nearly all too low, as were all 7 at attractive centres.", "barriers": "Missed. The cross-sections' own had a value for only 11, which missed by 0.02 eV on average, or as much as their size. Of the 16 classical barriers on the curves, 8 were under 0.1 eV, and the rest were 0.12 to 2.3 eV. So a high barrier or a small cross-section here doesn't show that the real capture is slow."}, "known_error": "A random sample, of 69 levels of 25 defects, was repeated in HSE06 in a cell about twice as large, at one k-point. In gaps over 2 eV the levels moved by 0.3% of the gap on average, the relaxation energies by 1.5% of their mean and the barriers by 5% of theirs. In narrower gaps those were 1.3%, 7% and 27%, the last mostly in a few cases. Cross-sections typically moved under twofold, but at worst by over 10⁵ (in Ge). By the later, fuller set of those repeats, about one in nine distances between the minima, and one in seven Huang–Rhys factors, moved by 10% or more. Searching 26 crossings in all coordinates changed their barriers by about 20% of their mean, and lowered 5 by over 0.1 eV. In a small cell, VASP's HSE06 repeated 172 sums of the two relaxation energies to 0.3% of their mean in the wider gaps, and to 0.5% in the narrower. In one more it ended in another electronic state, and was 55% higher. A barrier that rests on an extended curve is rough. Searching 47 defects again, with three times the random moves, found a state that was over 0.1 eV lower at 5 of their 154 stable charges (3%), all in oxides.", "definitions": "Q is the mass-weighted distance along the straight line from the higher charge's minimum (x = 0) to the lower's (x = 1). A charge's relaxation energy is its energy at the other's structure above its own minimum. Its phonon energy is from the cell's curvature along Q about that minimum, and its Huang–Rhys factor counts the phonons in its relaxation. A barrier on the curves is the least classical energy at which the two states meet, with the carrier at its band's edge. Tunnelling or a crossing off the line can make a real activation energy far lower, and a repulsive centre's field adds to it. Marcus's is (released − λ)²/4λ, for the mean relaxation energy λ, where the two are within twofold. A capture is inverted if it releases more than the final charge's relaxation energy. Light's energies are vertical ones, between the level and that band's edge. They're given where they lie in the gap and both charges keep the carrier on the defect, and don't show that it glows. A width is at half height, for a Gaussian. It takes one vibration along the line for all those in the cell, and so is narrower than they would give wherever soft and stiff ones both take part. A cross-section is for direct capture by many phonons alone, into one final structure, and is the coefficient over √(3kT/m), with the density-of-states mass. It leaves out capture through excited or hydrogen-like states, other vibrations, Auger capture and light, so a real one can be far larger. The carrier is taken to be in its band, though many oxides trap holes by themselves. A host's atom between the sites, with an empty site beside it, has sometimes just swung aside by about 1 Å, with its bonds whole. A small v is a vacancy.", "notes_with_values_in_HSE06_unless_they_name_another_method": ["Some of these results are doubtful; see the notes after them."], "band_gap_eV": {"HSE06": 1.51, "DD-r²SCAN": 1.8, "HISS": 1.85, "r²SCAN": 1.17}, "level_above_valence_band_eV": {"HSE06": 0.44, "DD-r²SCAN": 0.55, "HISS": 0.51, "r²SCAN": 0.28}, "distance_between_the_minima_u½Å": {"HSE06": 6.79, "DD-r²SCAN": 6.78, "HISS": 6.52, "r²SCAN": 6.73}, "longest_move_of_an_atom_Å": {"HSE06": 0.42, "DD-r²SCAN": 0.41, "HISS": 0.41, "r²SCAN": 0.4}, "part_of_each_relaxation_energy_from_ions_beyond_the_cell_eV": 0.04, "states": [{"charge": 1, "net_spin_μB": 1, "structure_in_HSE06": "One Te lies 0.60 Å from a 4-fold site of Cd, with 4 Te at 2.93 to 3.40 Å.", "relaxation_energy_eV": {"HSE06": 0.3, "DD-r²SCAN": 0.29, "HISS": 0.33, "r²SCAN": 0.24}, "phonon_energy_meV": {"HSE06": 8, "DD-r²SCAN": 8, "HISS": 9, "r²SCAN": 7}, "Huang_Rhys_factor": {"HSE06": 33.0, "DD-r²SCAN": 33.0, "HISS": 35.0, "r²SCAN": 29.0}}, {"charge": 0, "net_spin_μB": 0, "structure_in_HSE06": "One Te lies between the sites, with 3 Te at 2.93 Å. A 4-fold site of Cd is empty, 1.02 Å from the Te.", "relaxation_energy_eV": {"HSE06": 0.47, "DD-r²SCAN": 0.47, "HISS": 0.49, "r²SCAN": 0.42}, "phonon_energy_meV": {"HSE06": 8, "DD-r²SCAN": 9, "HISS": 9, "r²SCAN": 8}, "Huang_Rhys_factor": {"HSE06": 52.0, "DD-r²SCAN": 52.0, "HISS": 52.0, "r²SCAN": 49.0}}], "electron_capture": {"reaction": "Te_Cd(+1) + e⁻ → Te_Cd(0)", "centre": "attractive", "energy_released_eV": {"HSE06": 1.07, "DD-r²SCAN": 1.25, "HISS": 1.33, "r²SCAN": 0.89}, "barrier_rests_on_an_extended_curve_in": "DD-r²SCAN and HISS", "barrier_on_the_curves_eV": {"HSE06": 0.16, "DD-r²SCAN": 0.24, "HISS": 0.28, "r²SCAN": 0.1}, "Marcus's_barrier_eV": {"HSE06": 0.31, "DD-r²SCAN": 0.49, "HISS": 0.52, "r²SCAN": 0.24}, "emitted_light_eV": {"HSE06": 0.61, "DD-r²SCAN": 0.78, "HISS": 0.84, "r²SCAN": 0.47}, "its_width_at_0_K_eV": {"HSE06": 0.17, "DD-r²SCAN": 0.17, "HISS": 0.18, "r²SCAN": 0.16}, "absorbed_light_that_frees_the_carrier_eV": {"HSE06": 1.37, "DD-r²SCAN": 1.54, "HISS": 1.66, "r²SCAN": 1.14}, "doubts_on_the_cross_section": "An attractive centre often captures much faster through its hydrogen-like states.", "direct_multiphonon_cross_section_at_300_K_cm²": {"HSE06": 2.3e-16, "DD-r²SCAN": 1.2e-17, "HISS": 2.6e-18, "r²SCAN": 1.9e-15}, "its_range_among_the_hybrids_in_decades": 1.9, "in_HSE06": {"coupling_eV_per_u½Å": 0.0062, "coupling_taken_at": "Te_Cd(0)", "Sommerfeld_factor_at_300_K": 4.8, "coefficient_at_300_K_cm³_per_s": 8.5e-09, "cross_section_cm²": {"150 K": 3.6e-18, "450 K": 8.7e-16}, "its_activation_energy_near_300_K_eV": 0.11}}, "hole_capture": {"reaction": "Te_Cd(0) + h⁺ → Te_Cd(+1)", "centre": "neutral", "energy_released_eV": {"HSE06": 0.44, "DD-r²SCAN": 0.55, "HISS": 0.51, "r²SCAN": 0.28}, "barrier_rests_on_an_extended_curve_in": "HISS", "barrier_on_the_curves_eV": {"HSE06": 0.07, "DD-r²SCAN": "not found, as the level stops moving", "HISS": 0.06, "r²SCAN": 0.0}, "Marcus's_barrier_eV": {"HSE06": 0.0, "DD-r²SCAN": 0.02, "HISS": 0.01, "r²SCAN": 0.0}, "emitted_light_eV": {"HSE06": 0.14, "DD-r²SCAN": 0.26, "HISS": 0.19}, "its_width_at_0_K_eV": {"HSE06": 0.09, "DD-r²SCAN": 0.09, "HISS": 0.1}, "absorbed_light_that_frees_the_carrier_eV": {"HSE06": 0.91, "DD-r²SCAN": 1.02, "HISS": 1.0, "r²SCAN": 0.7}, "direct_multiphonon_cross_section_at_300_K_cm²": {"HSE06": 3.1e-16, "HISS": 3.9e-16, "r²SCAN": 3.3e-15}, "its_range_among_the_hybrids_in_decades": 0.1, "in_HSE06": {"coupling_eV_per_u½Å": 0.0014, "coupling_taken_at": "Te_Cd(+1)", "Sommerfeld_factor_at_300_K": 1.0, "coefficient_at_300_K_cm³_per_s": 4.1e-09, "cross_section_cm²": {"150 K": 1.2e-16, "450 K": 4.6e-16}, "its_activation_energy_near_300_K_eV": 0.03}}, "agreement_between_methods": {"the_level_lies": {"in the gap's lower half": "HSE06, DD-r²SCAN, HISS and r²SCAN"}, "the_lower_barrier_on_the_curves_is": {"the hole's": "HSE06, HISS and r²SCAN"}, "the_electron's_capture_is": {"inverted": "HSE06, DD-r²SCAN, HISS and r²SCAN"}, "the_hole's_capture_is": {"inverted": "HSE06, DD-r²SCAN, HISS and r²SCAN"}, "range_of_λ_among_the_hybrids_as_percent_of_its_mean": 7}, "atoms_in_HSE06": {"orbital_that_takes_the_carrier": "By Löwdin's projections at x = 0.5 and one k-point, which can make like atoms differ, it has 38% on Te1 (mostly p) and 38% on Te5 (mostly p), and 3% on the half of the atoms that is furthest from the defect.", "bonds_and_near_distances_that_change_most_Å_from_+1_to_0": ["Te1–Te5 3.40 → 3.79", "Cd3–Te5 2.847 → 2.762", "Cd2–Te5 2.846 → 2.762", "Cd1–Te5 2.846 → 2.762", "Te6–Cd1 2.837 → 2.879", "Cd2–Te7 2.837 → 2.879", "Cd3–Te8 2.837 → 2.879"], "columns": "atom | place at x = 0, in Å from the defect's middle | move to x = 1, in Å | moments at x = 0 and 1, in μB | Bader charges likewise", "nearest_atoms": ["Te1 | 0.00 0.00 0.00 | 0.24 -0.24 0.24 | 0.40 0.00 | 0.31 0.16", "Te2 | -2.14 -1.42 1.42 | 0.03 -0.06 0.06 | 0.02 0.00 | -0.47 -0.49", "Te3 | 1.42 2.15 1.42 | 0.06 -0.03 0.06 | 0.02 0.00 | -0.47 -0.49", "Te4 | 1.42 -1.42 -2.15 | 0.06 -0.06 0.03 | 0.02 0.00 | -0.47 -0.49", "Te5 | -1.96 1.96 -1.96 | 0.02 -0.02 0.02 | 0.38 0.00 | -0.49 -0.59", "Cd1 | -3.62 3.62 -0.34 | 0.01 -0.01 -0.15 | 0.01 0.00 | 0.62 0.61", "Cd2 | -3.62 0.34 -3.62 | 0.01 0.15 0.01 | 0.01 0.00 | 0.62 0.61", "Cd3 | -0.34 3.62 -3.62 | -0.15 -0.01 0.01 | 0.01 0.00 | 0.62 0.61", "Te6 | -2.00 5.29 1.28 | -0.02 -0.03 -0.03 | 0.00 0.00 | -0.62 -0.62", "Te7 | -2.00 -1.28 -5.29 | -0.02 0.03 0.03 | 0.00 0.00 | -0.62 -0.62", "Te8 | 1.28 2.00 -5.29 | -0.03 0.02 0.03 | 0.00 0.00 | -0.62 -0.62"]}, "curves_in_HSE06": {"columns": "x | Q in u½Å | the cell's energy in eV above its own minimum, of Te_Cd(+1) | of Te_Cd(0). Brackets mark a point that the curve leaves out, as one charge's electrons are changing their state there or before it, and a dash one that wasn't obtained.", "points": ["-2.44 | -16.57 | (1.592) | –", "-1.72 | -11.70 | (0.813) | –", "-1.19 | -8.07 | 0.629 | (2.092)", "-0.64 | -4.34 | 0.168 | 1.199", "0.00 | 0.00 | 0.000 | 0.425", "0.25 | 1.70 | 0.021 | 0.234", "0.50 | 3.40 | 0.081 | 0.102", "0.75 | 5.09 | 0.166 | 0.025", "1.00 | 6.79 | 0.255 | 0.000", "1.58 | 10.75 | 0.442 | 0.132", "2.25 | 15.30 | (0.797) | 0.587", "2.96 | 20.09 | – | 1.386", "3.68 | 24.96 | – | 2.495"]}, "host_crystal": {"primitive_cell_Å": ["3.2787 -3.2787 0.0000", "-3.2787 0.0000 -3.2787", "3.2787 3.2787 0.0000"], "supercell_matrix": [[-3, -6, -3], [-3, 0, 3], [-3, 0, -3]], "nearest_image_Å": 19.7, "means_over_directions_in_r²SCAN": {"optical_permittivity": 7.52, "static_permittivity": 10.7, "mean_longitudinal_optical_phonon_meV": 20}, "masses_of_one_band_and_valley_in_HSE06": {"electron": {"density_of_states": 0.097, "harmonic_mean": 0.097}, "hole": {"density_of_states": 0.79, "harmonic_mean": 0.22}}}, "notes_on_the_results": {"notes_with_values_in_HSE06_unless_they_name_another_method": ["In DD-r²SCAN the level stops moving along the line before it reaches the valence band. An excited state, which an extended curve may follow, or other motions could still take it there, so this doesn't show that holes are captured slowly."]}, "run_times": ["HSE06 relaxation and search for lower electronic states in our DFT code, 3 runs (216 atoms): 37 to 61 s each on one H100.", "HSE06 in our DFT code: both charges' relaxations, the points of both curves, and the searches for lower electronic states (216 atoms): 444 s on one H100.", "HSE06 relaxation of the perfect supercell, and band edges in the primitive cell, in our DFT code (216 atoms): 21 s on one H100.", "HSE06 electron–phonon couplings with the band edges in our DFT code (216 atoms): 312 s on one H100.", "DD-r²SCAN in our DFT code: both charges' relaxations, the points of both curves, and the searches for lower electronic states (216 atoms): 1,052 s on one H100.", "DD-r²SCAN relaxation of the perfect supercell, and band edges in the primitive cell, in our DFT code (216 atoms): 25 s on one H100.", "HISS in our DFT code: both charges' relaxations, the points of both curves, and the searches for lower electronic states (216 atoms): 457 s on one H100.", "HISS relaxation of the perfect supercell, and band edges in the primitive cell, in our DFT code (216 atoms): 27 s on one H100.", "r²SCAN in our DFT code: both charges' relaxations, the points of both curves, and the searches for lower electronic states (216 atoms): 6,525 s on 32 vCPUs (AMD EPYC 9755).", "r²SCAN relaxation of the perfect supercell, and band edges in the primitive cell, in our DFT code (216 atoms): 107 s on 32 vCPUs (Intel Xeon)."]}